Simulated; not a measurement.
{"formula": "KPuS2", "space_group": "R-3m", "property": "effective masses", "method": {"name": "r²SCAN+rVV10 without spin–orbit coupling or phonons, as the bare bands' conductivity masses, averaged over each edge's carriers at 300 K", "program": "The DFT code and BoltzTraP2 26.3.1", "known_error": "We have no test on magnets or on bands as narrow as its electrons', whose masses depend strongly on the functional, and whose real carriers often hop as small polarons."}, "notes": ["A carrier's mass is the harmonic mean over directions.", "The distance to the next band is the least at one k-point, among the states within 0.1 eV of the edge.", "The masses are averaged over magnetic domains.", "A density-of-states mass is that of one band with both spins which would hold as many carriers.", "The moments are held in their order, which a real crystal may have lost at 300 K. Another order, even of nearly the same energy, can halve or double a heavy mass.", "Values are capped at 50 mₑ. A heavier mass is only rough, and the interpolation's noise can make it far too light.", "In reality an actinide's 5f bands are much changed by spin–orbit coupling and by correlation, which are left out, so the figures for any edge that is made of them are only a rough guide.", "Coordinates of k are in the reciprocal axes of the conventional cell.", "The remaining notes are on the crystal's structure and ground state.", "A partly filled 5f shell has several states in r²SCAN, and a calculation can end in one that is up to 0.1 eV per atom above the lowest, with another gap and another ranking of the magnetic orders.", "r²SCAN puts the filled 5f levels of plutonium too high and the empty ones too low, so the real gap may be much wider than r²SCAN's.", "r²SCAN+rVV10 can choose the wrong magnetic order, or give one to a crystal that really has none."], "caution": "Some of these results are doubtful; see the notes after them.", "structure": {"cell": {"a": 4.143, "c": 21.653}, "sites": [["K", "3a", 0, 0, 0], ["Pu", "3b", 0, 0, 0.5], ["S", "6c", 0, 0, 0.2354]], "relaxed_in": "r²SCAN+rVV10", "starting_structure": "a calculated one from the Alexandria database"}, "values": {"electron_mass_mₑ": 11, "electron_masses_by_direction_mₑ": {"in the ab plane": 7.5, "along c": "over 50"}, "electron_density_of_states_mass_mₑ": 14, "effective_density_of_conduction_states_at_300_K_per_cm3": 1.3e+21, "conduction_bottom_at": "zone-boundary point k = (0.5, 0, 0.5)", "distance_to_the_next_conduction_band_of_its_spin_eV": 0.06, "distance_to_the_conduction_bottom_of_the_other_spin_eV": 0.99, "hole_mass_mₑ": 0.68, "hole_masses_by_direction_mₑ": {"in the ab plane": 0.47, "along c": 5.6}, "hole_density_of_states_mass_mₑ": 0.6, "effective_density_of_valence_states_at_300_K_per_cm3": 1.2e+19, "valence_top_at": "Γ", "distance_to_the_next_valence_band_of_its_spin_eV": 0.52, "distance_to_the_valence_top_of_the_other_spin_eV": 2.13}, "ground_state": {"method": "r²SCAN+rVV10", "program": "dft", "energy_above_hull_meV_per_atom": 0, "magnetic_order": "ferromagnetic", "kind_of_order_is_decided_in_this_method": false}, "notes_on_the_results": {"notes": ["Electrons, whose edge lies at the zone-boundary point k = (0.5, 0, 0.5): 7.46 mₑ in the ab plane and 100 along c, with a harmonic mean of 10.8. Their density-of-states mass, that of one band with both spins which would hold as many carriers as all their valleys do, is 13.6 mₑ. At the edge's own wavevector, the next band of its spin lies 0.33 eV higher. Among the states within 0.1 eV of the edge, that vertical distance falls to about 0.06 eV. The other spin's edge lies about 0.99 eV higher.", "HSE06 puts the conduction bottom at zone-boundary point k = (0, 0.5, 1), so the electrons' masses may differ from these.", "The gap of these bands, 0.34 eV, is well under HSE06's, 1.67, so their edges may be other states than the real ones, or have other shapes.", "The remaining notes are on the crystal's structure and ground state.", "The ground state's moments on plutonium are the spins alone, without the orbital moments that spin–orbit coupling brings. The real moments on plutonium, and their order, may be quite different, or they may vanish.", "The magnetic order is undecided, since an order that lay near or below parallel spins in rougher runs has no final run on this structure.", "The gap depends on the magnetic order: on the k-points of the final runs in r²SCAN+rVV10, an order with opposed spins at +7.2 meV per Pu has a gap about 0.6 eV wider than the given order's.", "A distortion to a lower symmetry strains the crystal by up to 0.7%, which is averaged out in the structure that is given."]}, "run_times": {"this_property": ["r²SCAN+rVV10 single point with band energies, 5 runs (4 atoms, 405 k-points, spin-polarised): from 25 s (bands at 141 k-points) to 34 s (bands at 299 k-points) on 16 vCPUs (AMD EPYC), summing to 2.4 min.", "BoltzTraP2, band interpolation and Boltzmann transport (4 atoms, 5 bands, 655 irreducible k-points): 14 s on 4 vCPUs (AMD EPYC).", "Together these used 40 vCPU-minutes."]}}